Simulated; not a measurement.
{"material": "amorphous SiO₂/largely crystalline HfO₂ with an oxide layer of Ga, at 3.6×10¹⁴ cations/cm²", "family": "thinner and thicker dipole layers between amorphous silica and largely crystalline hafnia", "design": {"dopant": "Ga", "codopant": null, "share": 50, "cations": 4}, "added_cations_1e14_per_cm2": {"Ga": 3.63}, "method": "Learned potentials made this structure. NEP89 quenched the two films, and PET-MAD relaxed them, and then, with every mass set to 25 u, melted the middle of the stack at 5000 K, held it at 3200 K for 4.5 ps, cooled it to 1400 K in 9 ps and then to 100 K, and relaxed it. r²SCAN at 500 eV (PAW, Γ point, dipole correction) then relaxed it for up to 12 steps, towards 0.12 eV/Å. Atoms tagged 0 stayed where the potentials put them, and those tagged 2 moved as one body. The undoped stacks' and crystalline oxides' values were calculated beforehand in the DFT code, with the same PAW files. A threshold shift is the vacuum step of a blank, which is the same stack with a layer of HfO₂, less this stack's. The blank's layer has as many cations as this one. What HSE06 adds to the blank is taken from a blank with eight. No cell was tested for whether bonds still join the silica to the hafnia.", "check_against_measurements": "At this dose the method failed its check. With La, Al and Y, mean shifts from the blank were 0.165 V off, where predicting no shift gives 0.166, though the three came out in the measured order. From the stack with no layer, which wasn't the check's zero, they were 0.05 V off. The measured values were interpolated or scaled from other doses, and the other elements and quantities are unchecked at this one. No measured shift was compared for Ga.", "limits": "There is no silicon channel, gate metal or fixed charge, and the layer was put at the interface by hand. The potentials have no explicit long-range electrostatics. PET-MAD's energies favour large dipoles more than r²SCAN's do, so it probably exaggerates differences between layers. The slab's free faces can set its gap. The melt's height is fixed by an assumed volume for each oxide, which the added thickness mostly repeats.", "note": "This is one small glass. Its step scatters from glass to glass by 0.6 to 1.2 V, depending on the layer, so only the mean of many is a prediction. A state's shares are as the DFT code divides it among the atoms, and another division would give other shares.", "zero_of_the_shifts": "The blank only adds HfO₂ to HfO₂, which should shift nothing, yet its vacuum step lies 0.21 ± 0.05 V from that of the stack with no layer, for an unknown cause. So the zero of these shifts is unsure by about that much, and those from the blank were mostly more negative than the measured ones.", "threshold_shift_of_all_cells_V": {"mean": 0.1, "standard_error": 0.074, "cells": 126, "mean_from_the_stack_with_no_layer": 0.311}, "r2SCAN": {"vacuum_step_hafnia_less_silica_eV": -1.311, "slab_gap_eV": 4.001, "highest_filled_state_shares": {"O": 0.94, "Si": 0.0, "Hf": 0.06, "Ga": 0.0}, "lowest_empty_state_shares": {"O": 0.51, "Si": 0.02, "Hf": 0.39, "Ga": 0.08}, "threshold_shift_V": -0.031, "largest_force_left_eV_per_angstrom": 0.12, "dopants": {"Ga": {"effective_coordination_number": 4.23, "oxygen_bond_angstrom": 1.89, "share_of_its_oxygens_on_Si": 0.29, "share_of_its_oxygens_on_Hf": 0.64}}, "Si_O_Si_bridges": 43, "oxygens_on_one_Si": 10, "O_O_bonds": 0}, "structure_from_the_learned_potentials": {"cell_angstrom": [10.5, 10.5, 27.0], "elements": "O O O O O Si Si O Si Si Si O Si Si O O O Si O Si Si O O Si Si Si O O O O O Si O O O O O O O O Si O O O Si O O O O O O O O Si O O O Si Si O Si Si Si O Si O Si O O O O O Hf O O O Hf O Hf O O O O O O O Hf O O O Hf Hf O O O O Hf O O O O O O Hf Hf O Hf O Hf O O Hf O O Hf Hf O O Hf O Hf O Hf O Hf O Hf O O Hf O Hf O O Hf O O O O O O O Hf Hf Ga Ga Ga O O O Ga O O O", "tags": "1010110000001111001011010011000100110011101000010101110010110100101101102112222212121122122122212121111111122221112221122112111222121212212112111111111111", "positions_angstrom": [[0.248, 8.139, 11.513], [6.463, 9.793, 5.127], [6.151, 8.933, 14.525], [7.145, 3.904, 5.508], [6.355, 5.005, 12.102], [9.396, 0.762, 8.913], [5.062, 9.721, 5.965], [4.737, 3.018, 6.051], [2.286, 0.317, 6.045], [1.471, 7.931, 7.314], [6.609, 5.971, 8.4], [3.157, 4.156, 7.781], [3.222, 5.932, 11.478], [10.377, 7.866, 13.078], [1.228, 8.127, 8.943], [4.572, 6.48, 10.769], [5.326, 6.929, 8.026], [5.747, 4.28, 6.243], [2.798, 7.026, 12.583], [3.699, 2.698, 7.241], [0.76, 9.02, 10.225], [5.104, 3.389, 10.573], [3.79, 0.089, 5.409], [5.093, 3.868, 12.127], [8.681, 3.822, 6.076], [6.807, 9.943, 8.394], [10.074, 10.03, 9.735], [4.487, 9.218, 11.729], [4.597, 8.189, 5.855], [6.177, 4.528, 7.794], [0.676, 4.201, 8.42], [4.05, 2.328, 9.956], [8.748, 3.639, 7.696], [8.982, 10.395, 5.188], [8.182, 2.648, 12.591], [6.989, 6.11, 9.938], [1.889, 9.407, 6.756], [8.011, 6.479, 7.68], [9.831, 2.157, 9.602], [7.759, 0.691, 8.882], [2.148, 4.273, 9.096], [4.516, 2.015, 8.46], [3.688, 4.64, 12.384], [9.978, 0.842, 7.404], [9.97, 1.032, 5.788], [5.452, 10.163, 7.504], [8.366, 7.775, 5.365], [2.536, 2.935, 9.956], [2.732, 6.909, 7.061], [2.037, 9.852, 10.789], [0.962, 0.732, 5.181], [2.926, 0.412, 13.062], [4.084, 1.002, 10.814], [3.332, 10.336, 11.608], [9.45, 2.54, 5.429], [2.49, 1.681, 6.918], [6.554, 7.758, 11.98], [7.912, 9.303, 5.706], [6.094, 9.284, 11.444], [6.389, 9.243, 9.818], [9.066, 6.73, 6.42], [6.099, 6.402, 11.23], [4.341, 6.862, 6.716], [4.889, 5.607, 5.811], [3.015, 0.401, 14.667], [9.337, 5.275, 5.738], [9.72, 3.668, 9.008], [6.792, 0.014, 12.192], [0.046, 7.358, 6.75], [2.29, 5.492, 10.196], [9.21, 4.566, 10.256], [7.828, 9.237, 7.34], [9.588, 9.279, 20.333], [8.824, 8.0, 13.313], [8.602, 4.609, 15.96], [0.201, 0.529, 20.053], [6.92, 7.528, 21.424], [5.768, 2.279, 21.863], [4.329, 2.277, 20.344], [2.96, 9.27, 21.806], [8.986, 9.16, 18.013], [0.516, 5.779, 21.869], [1.699, 2.292, 17.955], [5.769, 5.782, 21.863], [6.214, 5.904, 14.754], [9.475, 2.361, 18.068], [6.92, 4.029, 21.429], [2.959, 5.774, 21.817], [4.16, 8.988, 18.022], [0.202, 4.027, 20.056], [9.586, 2.279, 20.336], [2.722, 7.659, 17.759], [2.923, 0.527, 19.858], [5.449, 4.027, 20.047], [2.96, 2.269, 21.822], [1.304, 6.99, 16.127], [9.587, 5.779, 20.332], [7.055, 2.46, 17.657], [0.517, 2.276, 21.873], [9.298, 5.886, 18.236], [6.414, 0.137, 16.981], [1.248, 9.004, 17.711], [9.088, 7.405, 15.965], [0.504, 2.177, 16.443], [10.42, 5.318, 15.331], [8.818, 5.051, 13.503], [10.415, 8.963, 16.337], [5.45, 7.525, 20.038], [4.331, 5.775, 20.343], [2.926, 7.515, 19.857], [8.207, 2.283, 21.801], [7.405, 7.457, 14.625], [3.705, 5.778, 18.113], [4.352, 2.34, 18.156], [1.668, 7.524, 21.442], [1.667, 4.024, 21.449], [8.176, 4.029, 19.844], [0.689, 8.847, 14.198], [2.367, 7.543, 14.465], [8.176, 0.533, 19.844], [6.917, 0.53, 21.427], [1.316, 4.306, 16.44], [5.488, 2.152, 16.485], [8.208, 9.28, 21.794], [2.933, 3.774, 17.744], [4.474, 3.942, 16.195], [8.218, 0.669, 17.705], [2.924, 4.017, 19.865], [0.518, 9.277, 21.87], [4.333, 9.275, 20.335], [0.558, 6.458, 13.699], [1.669, 0.525, 21.445], [4.472, 0.776, 15.35], [0.204, 7.53, 20.048], [5.297, 5.806, 16.482], [5.769, 9.279, 21.856], [8.208, 5.783, 21.796], [9.729, 0.422, 16.292], [8.178, 7.527, 19.841], [3.121, 9.33, 15.124], [6.583, 7.712, 16.777], [5.447, 0.529, 20.042], [8.139, 4.18, 17.825], [5.152, 9.268, 16.187], [8.135, 7.381, 17.851], [8.491, 4.313, 11.867], [6.762, 1.552, 13.137], [1.822, 1.182, 15.344], [5.285, 2.647, 13.106], [6.592, 5.373, 17.898], [8.456, 3.367, 14.41], [3.913, 7.252, 15.945], [7.14, 2.107, 14.949], [10.279, 3.227, 14.815]]}, "structure_after_r2SCAN": {"cell_angstrom": [10.5, 10.5, 27.0], "elements": "O O O O O Si Si O Si Si Si O Si Si O O O Si O Si Si O O Si Si Si O O O O O Si O O O O O O O O Si O O O Si O O O O O O O O Si O O O Si Si O Si Si Si O Si O Si O O O O O Hf O O O Hf O Hf O O O O O O O Hf O O O Hf Hf O O O O Hf O O O O O O Hf Hf O Hf O Hf O O Hf O O Hf Hf O O Hf O Hf O Hf O Hf O Hf O O Hf O Hf O O Hf O O O O O O O Hf Hf Ga Ga Ga O O O Ga O O O", "tags": "1010110000001111001011010011000100110011101000010101110010110100101101102112222212121122122122212121111111122221112221122112111222121212212112111111111111", "positions_angstrom": [[0.212, 8.062, 11.433], [6.463, 9.793, 5.127], [6.104, 8.527, 14.378], [7.145, 3.904, 5.508], [6.325, 4.921, 12.038], [9.378, 0.753, 8.904], [5.062, 9.721, 5.965], [4.737, 3.018, 6.051], [2.286, 0.317, 6.045], [1.471, 7.931, 7.314], [6.609, 5.971, 8.4], [3.157, 4.156, 7.781], [3.202, 5.878, 11.406], [10.327, 7.661, 12.961], [1.207, 8.083, 8.922], [4.558, 6.356, 10.667], [5.326, 6.929, 8.026], [5.747, 4.28, 6.243], [2.749, 7.02, 12.427], [3.699, 2.698, 7.241], [0.702, 8.976, 10.175], [5.042, 3.335, 10.586], [3.79, 0.089, 5.409], [5.042, 3.813, 12.136], [8.681, 3.822, 6.076], [6.807, 9.943, 8.394], [10.014, 9.985, 9.7], [4.434, 9.085, 11.545], [4.597, 8.189, 5.855], [6.177, 4.528, 7.794], [0.676, 4.201, 8.42], [4.011, 2.273, 9.949], [8.748, 3.639, 7.696], [8.982, 10.395, 5.188], [8.034, 2.57, 12.444], [7.019, 6.04, 9.925], [1.889, 9.407, 6.756], [8.011, 6.479, 7.68], [9.835, 2.14, 9.594], [7.739, 0.704, 8.878], [2.14, 4.226, 9.078], [4.516, 2.015, 8.46], [3.662, 4.634, 12.387], [9.978, 0.842, 7.404], [9.97, 1.032, 5.788], [5.452, 10.163, 7.504], [8.366, 7.775, 5.365], [2.498, 2.875, 9.927], [2.732, 6.909, 7.061], [1.977, 9.84, 10.672], [0.962, 0.732, 5.181], [2.89, 0.222, 12.958], [4.065, 0.927, 10.77], [3.298, 10.22, 11.488], [9.45, 2.54, 5.429], [2.49, 1.681, 6.918], [6.504, 7.654, 11.909], [7.912, 9.303, 5.706], [6.05, 9.168, 11.373], [6.426, 9.169, 9.772], [9.066, 6.73, 6.42], [6.066, 6.307, 11.166], [4.341, 6.862, 6.716], [4.889, 5.607, 5.811], [2.967, 0.124, 14.548], [9.337, 5.275, 5.738], [9.727, 3.652, 8.997], [6.702, -0.116, 12.168], [0.046, 7.358, 6.75], [2.252, 5.436, 10.165], [9.216, 4.544, 10.243], [7.828, 9.237, 7.34], [9.515, 8.896, 20.13], [8.773, 7.754, 13.191], [8.559, 4.286, 15.824], [0.128, 0.146, 19.85], [6.847, 7.146, 21.221], [5.695, 1.896, 21.66], [4.256, 1.894, 20.14], [2.887, 8.888, 21.603], [8.922, 8.787, 17.82], [0.443, 5.397, 21.666], [1.587, 1.962, 17.77], [5.696, 5.4, 21.66], [6.133, 5.534, 14.596], [9.396, 2.011, 17.862], [6.848, 3.647, 21.226], [2.886, 5.391, 21.614], [4.12, 8.613, 17.841], [0.129, 3.645, 19.854], [9.513, 1.897, 20.133], [2.656, 7.316, 17.585], [2.85, 0.145, 19.655], [5.376, 3.644, 19.844], [2.887, 1.887, 21.619], [1.243, 6.663, 15.98], [9.514, 5.397, 20.129], [6.962, 2.069, 17.542], [0.444, 1.894, 21.67], [9.224, 5.505, 18.046], [6.379, -0.223, 16.773], [1.21, 8.694, 17.545], [9.077, 7.017, 15.791], [0.405, 1.892, 16.247], [10.36, 5.083, 15.184], [8.731, 4.938, 13.45], [10.363, 8.646, 16.194], [5.377, 7.143, 19.835], [4.258, 5.392, 20.14], [2.853, 7.132, 19.654], [8.134, 1.9, 21.598], [7.373, 7.059, 14.476], [3.627, 5.418, 17.917], [4.259, 1.974, 17.954], [1.596, 7.142, 21.239], [1.594, 3.641, 21.246], [8.103, 3.646, 19.641], [0.623, 8.602, 14.114], [2.307, 7.286, 14.335], [8.103, 0.15, 19.641], [6.844, 0.147, 21.224], [1.236, 4.002, 16.278], [5.427, 1.828, 16.32], [8.135, 8.897, 21.591], [2.841, 3.416, 17.548], [4.38, 3.585, 15.994], [8.153, 0.315, 17.512], [2.851, 3.634, 19.662], [0.445, 8.894, 21.667], [4.26, 8.893, 20.132], [0.528, 6.231, 13.521], [1.596, 0.142, 21.242], [4.448, 0.455, 15.181], [0.131, 7.147, 19.845], [5.192, 5.439, 16.3], [5.696, 8.896, 21.653], [8.135, 5.4, 21.593], [9.663, 0.083, 16.107], [8.105, 7.144, 19.638], [3.062, 9.046, 14.982], [6.546, 7.321, 16.603], [5.374, 0.146, 19.838], [8.041, 3.791, 17.646], [5.108, 8.927, 16.004], [8.091, 7.005, 17.663], [8.396, 4.251, 11.79], [6.651, 1.443, 13.035], [1.774, 0.902, 15.215], [5.201, 2.577, 13.1], [6.476, 4.946, 17.69], [8.406, 3.154, 14.266], [3.845, 6.924, 15.756], [7.105, 1.873, 14.831], [10.23, 2.978, 14.591]]}, "run_times": ["melt and quench of 2 cells with the learned potential PET-MAD, 64 runs (154 atoms): 1,950 to 4,652 s each on 4 vCPUs (AMD EPYC, Intel Xeon).", "r²SCAN relaxation, 128 runs (154 atoms): 86 to 663 s each on 16 vCPUs (AMD EPYC, Intel Xeon).", "HSE06 single point, 4 runs (154 atoms): 330 to 685 s each on 16 vCPUs (AMD EPYC, Intel Xeon)."]}